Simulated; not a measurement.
{"formula": "CrPO4", "space_group": "Imma", "property": "band gap and magnetic moments under pressure", "method": {"name": "r²SCAN+U (U = 1 eV on Cr), from cells of slightly less and more volume with the shape and atoms relaxed, at 0 K", "program": "dft", "known_error": "In our tests of r²SCAN on nine mostly stiff crystals without moments, the gap's dE/d ln V was on average 1.0 eV from the measured one and its dE/dP 7 meV per GPa, though a soft crystal's error per GPa can be many times that, and those tests say nothing of a magnet's slopes."}, "notes": ["The remaining notes are on the crystal's structure and ground state.", "In our tests on oxides, the gap in r²SCAN with a U missed measured ones by 0.5 eV on average, and was about as often too wide as too narrow.", "r²SCAN+U can choose the wrong magnetic order, or give one to a crystal that really has none."], "structure": {"cell": {"a": 10.451, "b": 12.935, "c": 6.316}, "sites": [["Cr", "4a", 0, 0, 0], ["Cr", "8g", 0.25, 0.1343, 0.25], ["P", "4e", 0, 0.25, 0.0823], ["P", "8g", 0.25, 0.5732, 0.25], ["O", "8h", 0, 0.1506, 0.9563], ["O", "8i", 0.1223, 0.25, 0.2271], ["O", "16j", 0.1389, 0.0096, 0.2151], ["O", "16j", 0.224, 0.1362, 0.5557]], "relaxed_in": "r²SCAN+U (U = 1 eV on Cr)", "starting_structure": "a measured one from the Crystallography Open Database"}, "values": {"gap_slope_with_pressure_meV_per_GPa": 40.6, "gap_slope_with_log_volume_eV": -4.89, "least_direct_gap_slope_with_log_volume_eV": -4.95, "log_moment_slope_with_log_volume": 0.12, "hydrostatic_bulk_modulus_GPa": 120}, "ground_state": {"method": "r²SCAN+U", "program": "dft", "energy_above_hull_meV_per_atom": 0, "band_gap_eV": 2.91, "magnetic_order": "antiferromagnetic"}, "notes_on_the_results": {"notes": ["With 2% less and more volume (steps of 0.02 in ln V), and the shape and atoms relaxed, in the same magnetic order, the pressure changes by +2.50 and −2.32 GPa, which is a bulk modulus of 120 GPa. Each 1% of volume changes a by 0.39%, b by 0.32% and c by 0.29%.", "The r²SCAN+U gap changes by +95 meV when squeezed and by −101 meV when stretched, so dE/d ln V is −4.89 eV and dE/dP is 40.6 meV per GPa.", "The least direct gap changes by +97 meV when squeezed and by −101 meV when stretched, so its dE/d ln V is −4.95 eV and its dE/dP is 41.1 meV per GPa.", "The integral of the spin density's size, which is 0.52 μB per atom, changes by −0.23% when squeezed and by +0.24% when stretched, so d ln m/d ln V is 0.12."]}, "run_times": {"this_property": ["r²SCAN+U relaxation in a fixed cell, 6 runs (72 atoms, 54 k-points, spin-polarised): from 1.9 min (3 steps) to 3.4 min (5 steps) on 16 vCPUs (AMD EPYC), summing to 15 min.", "r²SCAN+U single point with band energies, 3 runs (72 atoms, 54 k-points, bands at 23 k-points, spin-polarised): 81 s to 2.0 min each on 16 vCPUs (AMD EPYC), summing to 4.9 min.", "Together these used 5.3 vCPU-hours."]}}